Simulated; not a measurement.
{"formula": "Y2Zr5Ir3", "space_group": "Cmc2_1", "property": "Mössbauer parameters", "of": {"nucleus": "193Ir"}, "method": {"name": "r²SCAN", "program": "dft", "known_error": "These runs use's own PAW data, which differ from the ground state's."}, "notes": ["Spin–orbit coupling is left out, which can move the gradients at and beside Ir. In our tests it moved some heavy elements' by next to nothing, and Bi's in Bi₂Se₃ by over half."], "structure": {"cell": {"a": 4.566, "b": 27.439, "c": 6.993}, "sites": [["Y", "4a", 0, 0.0225, 0], ["Y", "4a", 0, 0.3272, 0.0049], ["Zr", "4a", 0, 0.0973, 0.6374], ["Zr", "4a", 0, 0.2036, 0.2185], ["Zr", "4a", 0, 0.209, 0.7964], ["Zr", "4a", 0, 0.3728, 0.4902], ["Zr", "4a", 0, 0.4469, 0.844], ["Ir", "4a", 0, 0.1036, 0.2475], ["Ir", "4a", 0, 0.2724, 0.5104], ["Ir", "4a", 0, 0.4515, 0.225]], "relaxed_in": "r²SCAN", "starting_structure": "a calculated one from the Alexandria database"}, "values": {"sites": {"Ir1": {"isomer_shift_mm_per_s": 2.32, "quadrupole_splitting_mm_per_s": -2.26, "Vzz_1e21_V_per_m2": -14.3, "asymmetry": 0.39, "Vzz_axis": "along a"}, "Ir2": {"isomer_shift_mm_per_s": 2.48, "quadrupole_splitting_mm_per_s": 1.49, "Vzz_1e21_V_per_m2": 9.67, "asymmetry": 0.09, "Vzz_axis": "towards a neighbouring Zr"}, "Ir3": {"isomer_shift_mm_per_s": 2.38, "quadrupole_splitting_mm_per_s": 3.5, "Vzz_1e21_V_per_m2": 21.9, "asymmetry": 0.48, "Vzz_axis": "towards a neighbouring Zr"}}, "mean_isomer_shift_mm_per_s": 2.4}, "ground_state": {"method": "r²SCAN", "program": "dft", "energy_above_hull_meV_per_atom": 38, "magnetic_order": "none"}, "notes_on_the_results": {"notes": ["The parameters are for atoms at rest. Velocities are for the γ ray of 73 keV. The splitting has the sign of eQVzz, for the ground level's tabulated quadrupole moment Q of +751 mb (Stone, IAEA, INDC(NDS)-0833, 2021). A site's number counts its element's sites in the structure's order.", "By Löwdin's projections in the DFT code, Ir1's d orbitals hold 7.98 electrons, and dxy + dx²−y² − (dxz + dyz)/2 − dz² is +0.05, with z along the axis of Vzz; Ir2's d orbitals hold 7.92 electrons, and dxy + dx²−y² − (dxz + dyz)/2 − dz² is −0.02, with z along the axis of Vzz; Ir3's d orbitals hold 8.02 electrons, and dxy + dx²−y² − (dxz + dyz)/2 − dz² is 0.00, with z along the axis of Vzz. These counts move charge from anions to cations, so they compare only between sites with like neighbours, and to about 0.03 electron. A positive imbalance makes Vzz more positive, but uneven p orbitals, which aren't counted, often outweigh it.", "The isomer shift is against Ir metal, from the density at the nucleus by a straight line that is fitted to the measured shifts of 7 sites. So few sites make the known error itself unsure, and five of them are complex ions, which we calculated in salts of our own choice."]}, "run_times": {"this_property": ["r²SCAN single point with electric field gradients (20 atoms, 450 k-points): 90 s on 16 vCPUs (Intel Xeon).", "r²SCAN single point with electric field gradients on a coarser k-mesh as a check (20 atoms, 288 k-points): 6.8 min on 4 vCPUs (Intel Xeon).", "r²SCAN single point (20 atoms, 288 k-points): 57 s on 16 vCPUs (AMD EPYC).", "Together these used 67 vCPU-minutes."]}}